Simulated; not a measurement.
{"formula": "Ti6Ni7Al16", "space_group": "Fm-3m", "property": "shifts of the vibrations at Γ with pressure", "method": {"name": "harmonic modes at Γ, from force constants by perturbation theory in r²SCAN, in cells with 2% less and more volume, with the shape and atoms relaxed", "program": "The DFT code, with our own scripts for the modes and their slopes", "known_error": "In our only test on a metal, Sb, the slope was nearly twice the measured one, while in 14 insulators without moments, half of 62 measured slopes, all under 10 cm⁻¹ per GPa, were met within 0.4."}, "notes": ["A Grüneisen parameter is −d ln ν/d ln V, and a slope is that times the frequency over the bulk modulus, both at zero pressure and 0 K.", "In our tests, two codes' Grüneisen parameters differed by up to 0.15 for lines above 170 cm⁻¹, and mostly by up to 0.4 for those from 90 to 150, and none under 90 was compared. For a line near 90 cm⁻¹ that pressure softens fast, they were −5.9 and −4.4.", "In our tests on 20 non-magnetic metals in r²SCAN, 1.5 times the k-points along each axis changed the highest line's Grüneisen parameter by 3% or less in 18, and by 10 and 14% in the other two.", "The k-points can move a metal's low modes far: in our tests a denser mesh raised one by half in one metal, and made a large imaginary one real in another."], "caution": "Some of these results are doubtful; see the notes after them.", "values": {"highest_mode_slope_cm-1_per_GPa": 4.8, "highest_mode_gruneisen_parameter": 1.62, "least_gruneisen_parameter_of_modes_from_50_cm-1": 1.27, "modes": [{"frequency_cm-1": 84, "symmetry": "Eg", "allowed_in": "Raman", "gruneisen_parameter": 2.1, "slope_cm-1_per_GPa": 1.2, "kinetic_energy_and_motion": "Ti 98%"}, {"frequency_cm-1": 119, "symmetry": "T2u", "allowed_in": "neither Raman nor infrared", "gruneisen_parameter": 1.9, "slope_cm-1_per_GPa": 1.6, "kinetic_energy_and_motion": "Ni 80%, Al 16%"}, {"frequency_cm-1": 135, "symmetry": "T1u", "allowed_in": "infrared", "gruneisen_parameter": 1.9, "slope_cm-1_per_GPa": 1.8, "kinetic_energy_and_motion": "Ni 48%, Ti 45%"}, {"frequency_cm-1": 156, "symmetry": "T2u", "allowed_in": "neither Raman nor infrared", "gruneisen_parameter": 1.8, "slope_cm-1_per_GPa": 2.0, "kinetic_energy_and_motion": "Ni 88%"}, {"frequency_cm-1": 159, "symmetry": "T1u", "allowed_in": "infrared", "gruneisen_parameter": 1.8, "slope_cm-1_per_GPa": 1.9, "kinetic_energy_and_motion": "Ti 56%, Ni 31%"}, {"frequency_cm-1": 166, "symmetry": "T2g", "allowed_in": "Raman", "gruneisen_parameter": 1.4, "slope_cm-1_per_GPa": 1.6, "kinetic_energy_and_motion": "Ti 63%, Al 37%"}, {"frequency_cm-1": 175, "symmetry": "A1g", "allowed_in": "Raman", "gruneisen_parameter": 1.73, "slope_cm-1_per_GPa": 2.1, "kinetic_energy_and_motion": "Ti 95%"}, {"frequency_cm-1": 198, "symmetry": "Eu", "allowed_in": "neither Raman nor infrared", "gruneisen_parameter": 1.59, "slope_cm-1_per_GPa": 2.2, "kinetic_energy_and_motion": "Ni 50%, Al 50%"}, {"frequency_cm-1": 200, "symmetry": "T1u", "allowed_in": "infrared", "gruneisen_parameter": 1.78, "slope_cm-1_per_GPa": 2.5, "kinetic_energy_and_motion": "Ni 86%"}, {"frequency_cm-1": 203, "symmetry": "T1u", "allowed_in": "infrared", "gruneisen_parameter": 1.5, "slope_cm-1_per_GPa": 2.1, "kinetic_energy_and_motion": "Ni 68%, Ti 19%"}, {"frequency_cm-1": 207, "symmetry": "T1g", "allowed_in": "neither Raman nor infrared", "gruneisen_parameter": 1.82, "slope_cm-1_per_GPa": 2.6, "kinetic_energy_and_motion": "Al 97%"}, {"frequency_cm-1": 211, "symmetry": "Eu", "allowed_in": "neither Raman nor infrared", "gruneisen_parameter": 1.45, "slope_cm-1_per_GPa": 2.1, "kinetic_energy_and_motion": "Al 67%, Ni 33%"}, {"frequency_cm-1": 234, "symmetry": "T1u", "allowed_in": "infrared", "gruneisen_parameter": 1.54, "slope_cm-1_per_GPa": 2.5, "kinetic_energy_and_motion": "Ni 81%"}, {"frequency_cm-1": 234, "symmetry": "T1g", "allowed_in": "neither Raman nor infrared", "gruneisen_parameter": 1.38, "slope_cm-1_per_GPa": 2.2, "kinetic_energy_and_motion": "Ti 85%"}, {"frequency_cm-1": 240, "symmetry": "A2u", "allowed_in": "neither Raman nor infrared", "gruneisen_parameter": 1.91, "slope_cm-1_per_GPa": 3.2, "kinetic_energy_and_motion": "Ni 53%, Al 47%"}, {"frequency_cm-1": 251, "symmetry": "T2u", "allowed_in": "neither Raman nor infrared", "gruneisen_parameter": 1.3, "slope_cm-1_per_GPa": 2.3, "kinetic_energy_and_motion": "Ti 82%"}, {"frequency_cm-1": 259, "symmetry": "T2g", "allowed_in": "Raman", "gruneisen_parameter": 1.59, "slope_cm-1_per_GPa": 2.9, "kinetic_energy_and_motion": "Al 98%"}, {"frequency_cm-1": 264, "symmetry": "T1u", "allowed_in": "infrared", "gruneisen_parameter": 1.86, "slope_cm-1_per_GPa": 3.4, "kinetic_energy_and_motion": "Al 77%, Ni 17%"}, {"frequency_cm-1": 278, "symmetry": "Eg", "allowed_in": "Raman", "gruneisen_parameter": 1.8, "slope_cm-1_per_GPa": 3.5, "kinetic_energy_and_motion": "Al 98%"}, {"frequency_cm-1": 283, "symmetry": "A2u", "allowed_in": "neither Raman nor infrared", "gruneisen_parameter": 1.5, "slope_cm-1_per_GPa": 3.0, "kinetic_energy_and_motion": "Al 53%, Ni 47%"}, {"frequency_cm-1": 284, "symmetry": "T2u", "allowed_in": "neither Raman nor infrared", "gruneisen_parameter": 1.86, "slope_cm-1_per_GPa": 3.7, "kinetic_energy_and_motion": "Al 88%"}, {"frequency_cm-1": 304, "symmetry": "A1g", "allowed_in": "Raman", "gruneisen_parameter": 1.45, "slope_cm-1_per_GPa": 3.1, "kinetic_energy_and_motion": "Al 95%"}, {"frequency_cm-1": 308, "symmetry": "T2g", "allowed_in": "Raman", "gruneisen_parameter": 1.59, "slope_cm-1_per_GPa": 3.4, "kinetic_energy_and_motion": "Al 99%"}, {"frequency_cm-1": 320, "symmetry": "T1u", "allowed_in": "infrared", "gruneisen_parameter": 1.57, "slope_cm-1_per_GPa": 3.5, "kinetic_energy_and_motion": "Al 70%, Ni 16%"}, {"frequency_cm-1": 331, "symmetry": "T2g", "allowed_in": "Raman", "gruneisen_parameter": 1.27, "slope_cm-1_per_GPa": 2.9, "kinetic_energy_and_motion": "Al 68%, Ti 32%"}, {"frequency_cm-1": 346, "symmetry": "T1u", "allowed_in": "infrared", "gruneisen_parameter": 1.43, "slope_cm-1_per_GPa": 3.5, "kinetic_energy_and_motion": "Al 74%, Ti 17%"}, {"frequency_cm-1": 360, "symmetry": "A2u", "allowed_in": "neither Raman nor infrared", "gruneisen_parameter": 1.49, "slope_cm-1_per_GPa": 3.7, "kinetic_energy_and_motion": "Al 100%"}, {"frequency_cm-1": 379, "symmetry": "T1g", "allowed_in": "neither Raman nor infrared", "gruneisen_parameter": 1.43, "slope_cm-1_per_GPa": 3.8, "kinetic_energy_and_motion": "Al 89%"}, {"frequency_cm-1": 396, "symmetry": "T2u", "allowed_in": "neither Raman nor infrared", "gruneisen_parameter": 1.55, "slope_cm-1_per_GPa": 4.3, "kinetic_energy_and_motion": "Al 84%"}, {"frequency_cm-1": 400, "symmetry": "Eu", "allowed_in": "neither Raman nor infrared", "gruneisen_parameter": 1.65, "slope_cm-1_per_GPa": 4.6, "kinetic_energy_and_motion": "Al 83%, Ni 17%"}, {"frequency_cm-1": 405, "symmetry": "Eg", "allowed_in": "Raman", "gruneisen_parameter": 1.45, "slope_cm-1_per_GPa": 4.1, "kinetic_energy_and_motion": "Al 100%"}, {"frequency_cm-1": 415, "symmetry": "A1g", "allowed_in": "Raman", "gruneisen_parameter": 1.55, "slope_cm-1_per_GPa": 4.5, "kinetic_energy_and_motion": "Al 100%"}, {"frequency_cm-1": 417, "symmetry": "T2g", "allowed_in": "Raman", "gruneisen_parameter": 1.5, "slope_cm-1_per_GPa": 4.4, "kinetic_energy_and_motion": "Al 98%"}, {"frequency_cm-1": 428, "symmetry": "T1u", "allowed_in": "infrared", "gruneisen_parameter": 1.62, "slope_cm-1_per_GPa": 4.8, "kinetic_energy_and_motion": "Al 91%"}], "bulk_modulus_GPa": 143}, "structure": {"cell": {"a": 11.734}, "sites": [["Ti", "24e", 0.3173, 0, 0], ["Ni", "4a", 0, 0, 0], ["Ni", "24d", 0, 0.25, 0.25], ["Al", "32f", 0.119, 0.119, 0.119], ["Al", "32f", 0.3372, 0.3372, 0.3372]], "relaxed_in": "r²SCAN", "starting_structure": "a calculated one from the Materials Project"}, "ground_state": {"method": "r²SCAN", "program": "dft", "energy_above_hull_meV_per_atom": 0, "magnetic_order": "none"}, "notes_on_the_results": {"notes": ["If it's really a metal, free electrons largely hide the infrared lines.", "A separate calculation of its harmonic spectrum, by frozen waves, found no imaginary mode at its own wavevectors."]}, "run_times": {"this_property": ["r²SCAN relaxation in a fixed cell, 3 runs (29 atoms, 6×6×6 k-mesh, 3 steps): 19 to 23 s each on 16 vCPUs (AMD EPYC), summing to 63 s.", "r²SCAN DFPT Γ-point phonons with their ground state, 3 runs (29 atoms, 6×6×6 k-mesh): 52 to 54 min each on 16 vCPUs (AMD EPYC), summing to 2.6 h.", "Together these used 42 vCPU-hours."]}}